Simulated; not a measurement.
{"formula": "AcTeF", "space_group": "P-6m2", "property": "effective masses", "method": {"name": "r²SCAN+rVV10 without spin–orbit coupling or phonons, as the bare bands' conductivity masses, averaged over each edge's carriers at 300 K", "program": "The DFT code and BoltzTraP2 26.3.1", "known_error": "In our tests against HSE06 with spin–orbit coupling, r²SCAN's mean masses were 8% off for the electrons of 12 semiconductors and 13% off for the holes of nine, which were mostly too light."}, "notes": ["A carrier's mass is the harmonic mean over directions.", "The distance to the next band is the least at one k-point, among the states within 0.1 eV of the edge.", "Spin–orbit coupling on its heavy atoms can change the masses markedly.", "Spin–orbit coupling splits a degenerate valence top, and can make the holes' density-of-states mass lighter.", "The remaining notes are on the crystal's structure and ground state.", "The gap in r²SCAN+rVV10 is typically 20 to 30% too narrow, by our tests.", "With spin–orbit coupling a gap in r²SCAN+rVV10 is usually too narrow, so it needn't be nearer the real one than the gap without."], "structure": {"cell": {"a": 4.429, "c": 4.65}, "sites": [["Ac", "1a", 0, 0, 0], ["Te", "1d", "1/3", "2/3", 0.5], ["F", "1e", "2/3", "1/3", 0]], "relaxed_in": "r²SCAN+rVV10", "starting_structure": "a calculated one from the Alexandria database"}, "values": {"electron_mass_mₑ": 0.32, "electron_masses_by_direction_mₑ": {"in the ab plane": 0.35, "along c": 0.26}, "electron_density_of_states_mass_mₑ": 0.31, "effective_density_of_conduction_states_at_300_K_per_cm3": 4.3e+18, "conduction_bottom_at": "Γ", "distance_to_the_next_conduction_band_eV": 2.82, "hole_mass_mₑ": 1.0, "hole_masses_by_direction_mₑ": {"in the ab plane": 0.96, "along c": 1.2}, "hole_density_of_states_mass_mₑ": 1.6, "effective_density_of_valence_states_at_300_K_per_cm3": 5.2e+19, "valence_top_at": "Γ", "distance_to_the_next_valence_band_eV": 0.0}, "ground_state": {"method": "r²SCAN+rVV10", "program": "dft", "energy_above_hull_meV_per_atom": 0, "magnetic_order": "none"}, "notes_on_the_results": {"notes": ["Two bands meet at the valence top, to within 5 meV."]}, "run_times": {"this_property": ["r²SCAN+rVV10 single point with band energies, 6 runs (3 atoms, 5×5×5 k-mesh): from 13 s (bands at 58 k-points) to 35 s (bands at 320 k-points) on 4 vCPUs (Intel Xeon), summing to 2.1 min.", "BoltzTraP2, band interpolation and Boltzmann transport (3 atoms, 4 bands, 246 irreducible k-points): 32 s on 4 vCPUs (AMD EPYC).", "Together these used 11 vCPU-minutes."]}}